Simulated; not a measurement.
{"property": "core-level binding energies and their shifts (XPS)", "surface": "bare Ru(0001)", "species": "What this step leaves on the surface.", "step": "Ligand's decomposition on a metal, on bare Ru(0001): first Cp is adsorbed alone; and in this step it breaks at its C–H bond", "equation": "C₅H₅* → C₅H₄* + H*", "notation": "A star marks what is bound to the surface.", "molecules": ["CpH, cyclopentadiene"], "structure_from": "r²SCAN+rVV10 in our DFT code relaxed it, after a search with a learned potential. In that functional the step's energy is +0.32 eV, where a negative one is downhill. That doesn't show that the step occurs, and the product may have lower forms.", "series": ["Core levels after a step on several surfaces: first Cp is adsorbed alone; and in this step it breaks at its C–H bond, changing the surface", "Core levels after a step on bare Ru(0001): first L is adsorbed alone; and in this step it breaks at its C–H bond, changing the ligand L"], "slab": "The slab was cut from the bulk crystal, with 4 atomic layers. The lowest 2 are held at the bulk's places. Here its cell has 64 Ru, 5 C and 5 H in all, on 1.01 nm², which makes 0.99 of the added species per nm².", "definition": "A binding energy is the energy that takes one electron out of that atom's core shell, with the other electrons relaxed and the nuclei held, as in the main line of an X-ray photoelectron spectrum (XPS). It counts from the Fermi level. For a shift from a gas, the clean face's work function is added. A shift is this line less the other, so that a positive one is a higher binding energy. Its initial-state part is the change in the depth of the shell's Kohn–Sham level without a hole, and its final-state part is the rest, which is negative where the hole is better screened. Satellites, multiplets and vibrations are left out.", "method": "Plane-wave PAW DFT in VASP 6.6.1, in r²SCAN, RPBE and PBEsol, all on that one structure, with a cutoff of 450 eV, real-space projectors, Gaussian smearing of 0.15 eV, a shifted 3×3 mesh, and the Coulomb kernel cut off across the vacuum. The PAW files are Ru, C and H. Each energy is the difference of two self-consistent total energies, with and without the hole (ΔSCF). The hole is spherical and has no spin, and the rest of the core is frozen. The runs have no spin. The electron goes to the Fermi level. Our own classical correction, for a charge and its mirror image with the calculated dipole, takes out the repulsion of the hole's periodic images. Charges are Bader's, from critic2, and count the hole's own. They're only a rough guide to a shift, since a hole makes its atom's basin swell, and the border between two atoms of one element moves easily. So a species' gain of Bader electrons overstates what the hole draws from the slab, most of all where its atom is bonded to the surface. A bond here is a distance within about 0.4 Å of the sum of two covalent radii.", "scale": "The calculation gives only differences, so each functional is made to match one measured line of each element, which no shift depends on: C 1s at 290.84 eV in CH4 gas (as given by Wang and Chong, 2025); Ru 3d5/2 at 280 eV from the Fermi level in ruthenium (as given by the X-Ray Data Booklet).", "known_errors": "Our lab check was on faces of metals, clean and with atoms or small molecules. r²SCAN missed 19 measured shifts of the substrate's own top atoms by 0.07 eV on average, or 20% of their mean size (RPBE by 0.06 eV and PBEsol by 0.06 eV), and by 0.1 at most, and had the right sign in 15 of the 15 of 0.2 eV or more. It missed 34 binding energies by 0.20 eV on average, or 0.05% (RPBE by 0.26 eV and PBEsol by 0.27 eV), and by 0.7 at most. In a change of those from one species or surface to another it missed by 0.29 eV, or 23% of the changes' mean size. That met our own marks. It had no case like this one, with such a species on this sort of substrate, so these values' errors may be larger. On the molecules by which we chose the PAW files, r²SCAN's shifts differed on average from those of all-electron PySCF, whose whole core relaxes, by 0.05 eV for C (1%; 10 molecules; 0.03 eV in the final-state part alone) and 0.34 eV for Ru (5%; 3 molecules; 0.07 eV in the final-state part alone). In tests on Al, Cu or Ru, a line moved by 0.02 eV on average and 0.07 at most with the holes twice as far apart, at the same coverage (6 holes, in PBEsol); by 0.01 eV on average and 0.02 at most with a finer k-mesh (6 holes, in PBEsol); by 0.04 eV on average and 0.14 at most with a cutoff of 600 eV and exact projectors (6 holes, in r²SCAN). At the top of a tall species the holes' distance moved one by 0.11 eV. No thicker slab of a metal was tested. No shift of a surface species from a free molecule was checked against measurements, and such a one also has the error of the face's vacuum level. The lines are for this coverage, and include the field of the species in the other cells. In three PBEsol tests outside metals, a quarter of the coverage moved a line by 0.14 to 0.37 eV, or 14 to 27% of the species' change to the vacuum level. A line also depends on its structure: bonds 0.02 Å shorter moved one molecule's Hf 4f by 0.22 eV.", "substrate": {"about": "Its own lines are of a hole in a supercell of 96 atoms of the bulk crystal, at the slab's calculated lattice. The scales' crystals have lattices of their own, so even a pure metal's line can differ a little from the one that sets its scale.", "binding_energy_eV": {"Ru 3d5/2": {"r²SCAN": 279.99, "RPBE": 280.0, "PBEsol": 279.99}}, "clean_face's_work_function_eV": {"r²SCAN": 5.05, "RPBE": 4.87, "PBEsol": 5.17}, "work_function_with_the_species_in_r²SCAN_eV": 4.42}, "lines": [{"line": "C 1s", "atom": "C1", "which_is": "C in C5H4, bonded to 2 C, and to 3 Ru of the surface", "atoms_like_it_with_itself": 1, "bond_lengths_ang": {"C": [1.48, 1.48], "surface Ru": [2.11, 2.37, 2.37]}, "height_over_the_clean_face's_outermost_heavy_atom_ang": 1.7, "binding_energy_eV": {"r²SCAN": 283.73, "RPBE": 283.79, "PBEsol": 283.98}, "shifts": [{"from": "free CpH's C bonded to H and 2 C (the mean of 2 such atoms, at 290.32 eV in r²SCAN)", "eV": {"r²SCAN": -1.54, "RPBE": -1.59, "PBEsol": -1.25}, "initial-state_part_in_r²SCAN_eV": 2.16, "final-state_part_in_r²SCAN_eV": -3.7}], "in_r²SCAN": {"bader_charge_without_and_with_the_hole_e": [-0.28, -1.01], "species'_gain_of_bader_electrons_with_the_hole": 0.98, "correction_for_the_hole's_images_already_included_eV": 0.0}}, {"line": "C 1s", "atom": "C2", "which_is": "C in C5H4, bonded to H and 2 C, and to Ru of the surface", "atoms_like_it_with_itself": 2, "bond_lengths_ang": {"H": [1.08], "C": [1.47, 1.48], "surface Ru": [2.1]}, "height_over_the_clean_face's_outermost_heavy_atom_ang": 2.0, "binding_energy_eV": {"r²SCAN": 283.63, "RPBE": 283.69, "PBEsol": 283.78}, "shifts": [{"from": "free CpH's C bonded to H and 2 C (the mean of 2 such atoms, at 290.32 eV in r²SCAN)", "eV": {"r²SCAN": -1.64, "RPBE": -1.69, "PBEsol": -1.45}, "initial-state_part_in_r²SCAN_eV": 1.55, "final-state_part_in_r²SCAN_eV": -3.19}], "in_r²SCAN": {"bader_charge_without_and_with_the_hole_e": [-0.16, -1.16], "species'_gain_of_bader_electrons_with_the_hole": 0.85, "correction_for_the_hole's_images_already_included_eV": -0.01}}, {"line": "C 1s", "atom": "C3", "which_is": "C in C5H4, bonded to H and 2 C, and to Ru of the surface", "atoms_like_it_with_itself": 2, "bond_lengths_ang": {"H": [1.08], "C": [1.41, 1.47], "surface Ru": [2.46]}, "height_over_the_clean_face's_outermost_heavy_atom_ang": 2.3, "binding_energy_eV": {"r²SCAN": 284.06, "RPBE": 284.08, "PBEsol": 284.18}, "shifts": [{"from": "free CpH's C bonded to H and 2 C (the mean of 2 such atoms, at 290.32 eV in r²SCAN)", "eV": {"r²SCAN": -1.21, "RPBE": -1.31, "PBEsol": -1.06}, "initial-state_part_in_r²SCAN_eV": 1.97, "final-state_part_in_r²SCAN_eV": -3.18}], "in_r²SCAN": {"bader_charge_without_and_with_the_hole_e": [-0.17, -1.21], "species'_gain_of_bader_electrons_with_the_hole": 0.81, "correction_for_the_hole's_images_already_included_eV": -0.01}}, {"line": "Ru 3d5/2", "atom": "Ru4", "which_is": "surface Ru bonded to 9 Ru, and to 2 C of the species", "atoms_like_it_with_itself": 3, "bond_lengths_ang": {"Ru": "2.54 to 2.74", "species C": [2.1, 2.37]}, "height_over_the_clean_face's_outermost_heavy_atom_ang": -0.1, "binding_energy_eV": {"r²SCAN": 279.79, "RPBE": 279.81, "PBEsol": 279.81}, "shifts": [{"from": "the substrate's own line", "eV": {"r²SCAN": -0.21, "RPBE": -0.19, "PBEsol": -0.19}, "initial-state_part_in_r²SCAN_eV": -0.19, "final-state_part_in_r²SCAN_eV": -0.02}], "in_r²SCAN": {"bader_charge_without_and_with_the_hole_e": [0.14, -0.19], "range_of_the_like_atoms'_initial-state_shifts_from_this_one_eV": [-0.13, 0.0], "correction_for_the_hole's_images_already_included_eV": 0.0}}, {"line": "Ru 3d5/2", "atom": "Ru5", "which_is": "surface Ru bonded to H and 9 Ru", "atoms_like_it_with_itself": 2, "bond_lengths_ang": {"H": [1.93], "Ru": "2.59 to 2.73"}, "height_over_the_clean_face's_outermost_heavy_atom_ang": 0.0, "binding_energy_eV": {"r²SCAN": 279.7, "RPBE": 279.7, "PBEsol": 279.71}, "shifts": [{"from": "the substrate's own line", "eV": {"r²SCAN": -0.3, "RPBE": -0.29, "PBEsol": -0.28}, "initial-state_part_in_r²SCAN_eV": -0.22, "final-state_part_in_r²SCAN_eV": -0.08}], "in_r²SCAN": {"bader_charge_without_and_with_the_hole_e": [0.01, -0.27], "correction_for_the_hole's_images_already_included_eV": 0.0}}, {"line": "Ru 3d5/2", "atom": "Ru6", "which_is": "surface Ru bonded to H and 9 Ru, and to C of the species", "atoms_like_it_with_itself": 1, "bond_lengths_ang": {"H": [1.82], "Ru": "2.70 to 2.75", "species C": [2.11]}, "height_over_the_clean_face's_outermost_heavy_atom_ang": 0.2, "binding_energy_eV": {"r²SCAN": 279.86, "RPBE": 279.86, "PBEsol": 279.85}, "shifts": [{"from": "the substrate's own line", "eV": {"r²SCAN": -0.13, "RPBE": -0.13, "PBEsol": -0.14}, "initial-state_part_in_r²SCAN_eV": -0.12, "final-state_part_in_r²SCAN_eV": -0.01}], "in_r²SCAN": {"bader_charge_without_and_with_the_hole_e": [0.17, -0.14], "correction_for_the_hole's_images_already_included_eV": 0.0}}], "agreement_of_the_functionals": {"shifts_whose_sign_they_agree_on": 6, "shifts_whose_sign_they_disagree_on": 0, "their_mean_span": "0.15 eV, or 17% of the shifts' mean size"}, "clean_face's_top_atoms'_binding_energies_in_r²SCAN_eV": ["Ru bonded to 9 Ru, 0.0 Å deep: 279.65", "Ru bonded to 12 Ru, 2.0 Å deep: 280.16"], "structure": {"about": "In Å, with z along the outward normal. The atoms with lines are numbered, and the rest of the species and the slab's nearest atoms follow.", "cell_ang": [[10.788, 0.0, 0.0], [-5.394, 9.343, 0.0], [0.0, 0.0, 20.0]], "atoms": ["C1 0.00 0.00 0.00", "C2 1.18 -0.82 0.34", "C3 -0.70 -2.19 0.61", "Ru4 1.37 -0.83 -1.75", "Ru5 1.36 3.85 -1.66", "Ru6 0.00 1.49 -1.49", "C 0.71 -2.19 0.61", "C -1.17 -0.83 0.34", "H 1.32 -2.96 1.05", "H -1.30 -2.97 1.06", "H -2.07 -0.43 0.79", "H 2.08 -0.42 0.80", "H 0.01 3.05 -0.55", "Ru -1.37 -0.83 -1.75", "Ru 0.00 -3.12 -1.56", "Ru 2.71 -0.03 -3.75", "Ru 1.36 -2.40 -3.75", "Ru 2.70 4.63 -3.73", "Ru 0.00 -0.01 -3.79", "Ru 0.01 4.63 -3.73", "Ru 1.34 2.30 -3.73", "Ru 2.67 6.16 -1.70", "Ru 4.05 3.84 -1.69", "Ru 2.74 1.54 -1.70", "Ru 4.07 -0.81 -1.70", "Ru -1.35 3.85 -1.66", "Ru 0.00 6.20 -1.68", "Ru 2.73 -3.19 -1.70", "Ru -1.33 2.30 -3.73", "Ru -2.74 1.54 -1.70", "Ru 6.72 -0.81 -1.70"]}, "run_times": ["the ground state of a slab in VASP, in PBEsol and then RPBE and then r²SCAN (74 atoms): 1,299 s on 16 vCPUs (AMD EPYC).", "a core hole of a slab in VASP, in PBEsol and then RPBE and then r²SCAN, 6 runs (74 atoms): 980 to 2,031 s each on 16 vCPUs (AMD EPYC, Intel Xeon)."]}